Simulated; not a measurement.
{"formula": "Pb4TiO6", "space_group": "Cc", "property": "Bader charges", "method": {"name": "r²SCAN, with Bader's analysis of the density", "program": "our DFT code", "known_error": "In our tests on over 100 crystals, our DFT code's and VASP's mean charges of an element differed by 0.01 e in the median, and by about 0.3 e at most, in perchlorates, where our DFT code's match a calculation with all the electrons."}, "notes": ["Sites are numbered by element in the order of the structure's list, and are given only where an element's atoms differ by 0.05 e or more.", "A Bader charge is not an oxidation state: in a salt it's usually smaller, and in an alloy it also counts how the atoms share the space.", "Our own script averages the atoms' charges, and gives any maximum of the density on a bond between two like atoms of a non-metal or metalloid to those atoms.", "The values leave out spin–orbit coupling.", "The remaining notes are on the crystal's structure and ground state.", "The gap in r²SCAN is typically 20 to 30% too narrow, by our tests.", "With spin–orbit coupling a gap in r²SCAN is usually too narrow, so it needn't be nearer the real one than the gap without."], "values": {"mean_charges_e": {"Pb": 1.31, "Ti": 2.18, "O": -1.24}, "charges_of_unlike_sites_e": {"Pb1": 1.36, "Pb2": 1.32, "Pb3": 1.31, "Pb4": 1.26}, "mean_basin_volumes_Å3": {"Pb": 25.5, "Ti": 8.5, "O": 16.5}}, "structure": {"cell": {"a": 10.352, "b": 6.682, "c": 12.624, "beta": 106.59}, "sites": [["Pb", "4a", 0, 0.1479, 0], ["Pb", "4a", 0.0874, 0.3213, 0.3083], ["Pb", "4a", 0.2332, 0.2401, 0.6434], ["Pb", "4a", 0.3548, 0.1633, 0.9696], ["Ti", "4a", 0.3621, 0.2651, 0.2277], ["O", "4a", 0.0042, 0.3694, 0.8143], ["O", "4a", 0.073, 0.2791, 0.4838], ["O", "4a", 0.2187, 0.1066, 0.1679], ["O", "4a", 0.3084, 0.4192, 0.329], ["O", "4a", 0.3952, 0.4001, 0.1093], ["O", "4a", 0.3936, 0.1208, 0.5697]], "relaxed_in": "r²SCAN", "starting_structure": "a calculated one from the Alexandria database"}, "ground_state": {"method": "r²SCAN", "program": "our DFT code", "energy_above_hull_meV_per_atom": 101, "magnetic_order": "none"}, "run_times": {"this_property": ["Our DFT code, r²SCAN single point with Bader charges (22 atoms, 100 k-points): 19 s on 16 vCPUs (AMD EPYC)."]}}